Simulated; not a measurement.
{"formula": "MgTiN2", "space_group": "I4_1/amd", "property": "elastic stiffness", "method": {"name": "r²SCAN, from the stresses under strains of about 1% with the atoms relaxed, at 0 K", "program": "dft", "known_error": "In our tests of r²SCAN on semiconductors and insulators without moments, the bulk modulus was typically 6% from the measured one (167 crystals), and the shear modulus 4%, mostly too high (57)."}, "notes": ["The constants are the independent ones, in Voigt's notation, with x along a and y in the plane of a and b.", "The first three moduli are a polycrystal's, as Hill's means of Reuss's and Voigt's bounds, and they give the sound speeds and the Debye temperature. The hydrostatic bulk modulus is a single crystal's, in the limit of zero pressure. The minimum conductivity is Cahill's estimate of what vibrations alone would carry in the same solid fully disordered, at high temperature, and isn't the crystal's.", "An elastically stable crystal can still have unstable vibrations."], "caution": "The crystal's structure or ground state is in some doubt; see the notes after the results.", "structure": {"origin_choice": 2, "cell": {"a": 4.238, "c": 8.628}, "sites": [["Mg", "4a", 0, 0.75, 0.125], ["Ti", "4b", 0, 0.25, 0.375], ["N", "8e", 0, 0.25, 0.1373]], "relaxed_in": "r²SCAN", "starting_structure": "a calculated one from the Alexandria database"}, "values": {"bulk_modulus_GPa": 231, "shear_modulus_GPa": 173, "young_modulus_GPa": 415, "poisson_ratio": 0.2, "elastically_stable": true, "elastic_constants_GPa": {"C11": 438, "C12": 170, "C13": 124, "C33": 378, "C44": 200, "C66": 200}, "density_g_per_cm3": 4.29, "hydrostatic_bulk_modulus_GPa": 229, "bulk_modulus_bounds_GPa": [229, 232], "shear_modulus_bounds_GPa": [170, 176], "universal_anisotropy_index": 0.19, "bulk_over_shear_modulus": 1.34, "young_moduli_along_x_y_z_GPa": [355, 355, 328], "linear_compressibilities_along_x_y_z_per_TPa": [1.28, 1.28, 1.81], "longitudinal_sound_speed_km_per_s": 10.4, "transverse_sound_speed_km_per_s": 6.34, "mean_sound_speed_km_per_s": 7.0, "debye_temperature_K": 978, "minimum_lattice_thermal_conductivity_W_per_m_K": 2.8}, "ground_state": {"method": "r²SCAN", "program": "dft", "energy_above_hull_meV_per_atom": 38, "magnetic_order": "none"}, "notes_on_the_results": {"notes": ["The remaining notes are on the crystal's structure and ground state.", "The crystal lies 38 meV per atom above another structure of this formula, one from the Materials Project in space group R-3m.", "In r²SCAN, a gap as narrow as this crystal's is often half the real one, or less."]}, "run_times": {"this_property": ["r²SCAN relaxation in a fixed cell for the elastic constants, 5 runs (8 atoms, 16×16×16 k-mesh): from 11 s (1 step) to 2.9 min (10 steps) on 16 vCPUs (AMD EPYC), summing to 5.4 min.", "r²SCAN single point for the elastic constants (8 atoms, 16×16×16 k-mesh): 7 s on 16 vCPUs (AMD EPYC).", "Together these used 88 vCPU-minutes."]}}